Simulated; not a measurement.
{"formula": "Eu3Fe5O12", "space_group": "Ia-3d", "property": "the elastic constants, and the bulk, shear and Young's moduli", "method": {"name": "small strains, starting from the crystal as relaxed in r²SCAN+D4", "program": "our DFT code", "run_in": "r²SCAN+D4", "as_run": ["Our DFT code strained the relaxed crystal, in r²SCAN+D4."], "in_general": "The cell is strained slightly along each independent direction, its atoms are relaxed, and the elastic constants are read from the stresses, in the ground state's own method and magnetic order. The moduli are Hill's means for a dense polycrystal at 0 K. They say how a perfect crystal gives at first, and nothing of when it yields or breaks. Our DFT code, VASP or ABINIT gives the forces and stresses, and our own scripts fit the constants to them. Outside our DFT code they also relax the atoms, and they correct VASP's stress for its cutoff."}, "notes": ["Our DFT code strained the relaxed crystal, in r²SCAN+D4."], "structure": {"cell": {"a": 12.449}, "sites": [["Eu", "24c", 0.125, 0, 0.25], ["Fe", "16a", 0, 0, 0], ["Fe", "24d", 0.375, 0, 0.25], ["O", "96h", 0.0285, 0.0541, 0.6491]], "relaxed_in": "r²SCAN+D4", "starting_structure": "a measured one from the Crystallography Open Database"}, "values": {"bulk_modulus_in_GPa": 155, "shear_modulus_in_GPa": 72, "Young's_modulus_in_GPa": 187}, "notes_on_the_results": {"notes": ["Elastic constants in GPa (atoms relaxed under strains of about 1%): C₁₁ = 258, C₁₂ = 104, C₄₄ = 69.0.", "A polycrystal, by Hill's mean: bulk modulus 155 GPa, shear modulus 72.2 GPa, Young's modulus 187 GPa, Poisson's ratio 0.30.", "A scan of these strained cells with the program dftd4 found no sharp step in D4."]}, "run_times": {"this_calculation": ["Our DFT code, r²SCAN+D4 relaxation in a fixed cell for the elastic constants, 2 runs (80 atoms, 7×7×7 k-mesh, spin-polarised, 5 steps): 83 min to 1.7 h each on 32 vCPUs (AMD EPYC).", "Our DFT code, r²SCAN+D4 relaxation in a fixed cell for the elastic constants (80 atoms, 7×7×7 k-mesh, spin-polarised, 3 steps): 22 min on 16 vCPUs (Intel Xeon).", "dftd4, D4 dispersion coefficients under strain (80 atoms): 2 s on 4 vCPUs (Intel Xeon).", "Together these used 104 vCPU-hours."]}}